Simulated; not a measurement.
{"material": "amorphous Ca₀.₇Hf₀.₃O₁.₃ on GaN", "family": "amorphous insulators on GaN and silicon carbide", "design": {"channel": "GaN", "host": "Ca", "guest": "Hf", "share": 0.3, "nitrogen": 0}, "what": "one cell of amorphous Ca₀.₇Hf₀.₃O₁.₃", "formula": "Ca33Hf14O61", "method": "Quenched from the melt with the learned potential PET-MAD, which also gave the vibrations, and relaxed with its cell in r²SCAN (our DFT code). The gap with vibrations is from one snapshot, so its difference from the gap at rest is noisy. A gap is at Γ. It passes over one filled level for every 20 anions, and up to as many empty ones that are spread over fewer than ten atoms. The optical permittivity is from r²SCAN in VASP.", "check_against_measurements": {"summary": "Barriers for holes were compared with 18 photoemission values from three groups, mostly of simple oxides on GaN. A change of insulator within one group's values was 0.63 eV off, against 1.03 eV for predicting no change, but among the metal oxides alone it was hardly better than predicting no change. Barriers for electrons failed the same check (1.6 eV off, no better than no change), and oxynitrides, the interface's own dipole and the other properties are unchecked.", "properties": {"barrier for holes": {"bar": "missed, with an error in a change of 0.63 eV, where 0.5 was allowed and predicting no change gives 1.03", "least_change_taken_as_resolved": "0.65 eV"}}, "failed": {"barrier for electrons": "an error in a change of 1.63 eV, against a bar of 0.50 and 1.60 for predicting no change"}}, "known_limit": "Against 12 measured cases on GaN and SiC, ten of this method's conduction edges were within about 0.8 eV, as often high as low. MgO's was about 3 eV too low, and that of an oxide of Al and Ti 1.5 eV too high. So a change in the barrier for electrons between insulators was no better than predicting none.", "caveats": ["By our own rule, a cell is partly crystallised if its cations' strongest Bragg peak is over half a perfect crystal's. Glassy ones have 0.15 to 0.4 of it, and some lie between.", "The hybrid's gaps of these glasses can miss those of real films by about 2 eV either way. Silica's is 9.9 eV against a measured 8.9 (Afanas'ev and Stesmans, 2000), and MgO's barriers on GaN are 2.3 eV for holes and 0.1 for electrons, against a measured 1.2 and 2.8 (Supardan and colleagues, 2019)."], "quench_ps": 13.8, "partly_crystallised": false, "density_g_cm3": 4.698, "optical_permittivity_zz": 3.323, "gap_ev": {"r2scan": 3.28, "hse06": 4.286, "dielectric_dependent_pbe0": 5.457, "dielectric_dependent_pbe0_with_vibrations": 5.299}, "cations": {"Ca": {"anions_around": 5.455, "median_bond_angstrom": 2.358}, "Hf": {"anions_around": 5.643, "median_bond_angstrom": 2.065}}, "largest_force_left_ev_angstrom": 0.021, "structure_from_learned_potential": {"lattice_angstrom": [[11.926, 0.0, 0.0], [0.0, 11.926, 0.0], [0.0, 0.0, 11.926]], "sites_fractional": [["O", 0.6774, 0.5071, 0.3896], ["O", 0.2222, 0.0615, 0.2433], ["Ca", 0.6516, 0.3526, 0.2982], ["O", 0.9383, 0.8526, 0.2839], ["O", 0.1738, 0.1015, 0.681], ["Hf", 0.2223, 0.4129, 0.6933], ["O", 0.0887, 0.9056, 0.0664], ["Hf", 0.3508, 0.6808, 0.3356], ["O", 0.6969, 0.7034, 0.0759], ["Ca", 0.8107, 0.8416, 0.1471], ["O", 0.9628, 0.6649, 0.471], ["Ca", 0.3275, 0.165, 0.7665], ["O", 0.5114, 0.4602, 0.9285], ["Hf", 0.6665, 0.4605, 0.5485], ["O", 0.9922, 0.1836, 0.427], ["Hf", 0.0576, 0.1593, 0.7946], ["O", 0.084, 0.52, 0.6692], ["Hf", 0.305, 0.9469, 0.3389], ["Ca", 0.4144, 0.6689, 0.616], ["O", 0.5718, 0.3159, 0.5031], ["O", 0.4866, 0.2042, 0.8715], ["O", 0.0538, 0.3441, 0.1132], ["Hf", 0.3864, 0.8302, 0.8607], ["Ca", 0.1964, 0.3084, 0.0019], ["Ca", 0.3666, 0.2, 0.2304], ["Ca", 0.7612, 0.0698, 0.8774], ["O", 0.5465, 0.8665, 0.5839], ["O", 0.9649, 0.95, 0.5086], ["Hf", 0.9067, 0.8158, 0.4378], ["O", 0.2638, 0.4943, 0.0503], ["Ca", 0.1342, 0.5704, 0.4621], ["Ca", 0.1809, 0.1722, 0.5], ["Hf", 0.401, 0.4538, 0.1417], ["Ca", 0.6569, 0.7951, 0.912], ["Ca", 0.531, 0.7727, 0.1588], ["O", 0.1312, 0.1238, 0.961], ["O", 0.3386, 0.5739, 0.465], ["O", 0.3934, 0.2965, 0.0627], ["O", 0.9578, 0.2291, 0.6763], ["Ca", 0.1476, 0.4679, 0.2165], ["O", 0.6602, 0.9036, 0.2487], ["O", 0.726, 0.3687, 0.9572], ["Ca", 0.3673, 0.3844, 0.467], ["Ca", 0.9948, 0.3555, 0.5363], ["O", 0.4266, 0.6147, 0.1883], ["O", 0.1922, 0.6402, 0.2809], ["O", 0.7116, 0.1527, 0.7057], ["Ca", 0.9688, 0.2873, 0.2717], ["Ca", 0.7151, 0.513, 0.0922], ["O", 0.8355, 0.4642, 0.5553], ["Ca", 0.0338, 0.025, 0.3089], ["O", 0.4762, 0.0977, 0.6255], ["O", 0.5545, 0.1952, 0.2986], ["Ca", 0.1044, 0.927, 0.6369], ["O", 0.8429, 0.9292, 0.9782], ["O", 0.6407, 0.1416, 0.0157], ["O", 0.3145, 0.8053, 0.4454], ["O", 0.1858, 0.369, 0.5345], ["Ca", 0.6294, 0.5493, 0.8069], ["Ca", 0.1695, 0.6834, 0.7653], ["O", 0.0053, 0.9991, 0.8127], ["Hf", 0.9923, 0.0259, 0.0075], ["O", 0.9409, 0.1067, 0.1467], ["O", 0.5692, 0.403, 0.1409], ["Hf", 0.5161, 0.1533, 0.4558], ["O", 0.5128, 0.7533, 0.3526], ["Ca", 0.8647, 0.0997, 0.5599], ["Ca", 0.3665, 0.9391, 0.5803], ["O", 0.027, 0.4433, 0.3642], ["Hf", 0.6292, 0.009, 0.6605], ["Hf", 0.5607, 0.3126, 0.9887], ["O", 0.0242, 0.7659, 0.6994], ["O", 0.5947, 0.9755, 0.8278], ["Ca", 0.8123, 0.3045, 0.7774], ["O", 0.1714, 0.3025, 0.8119], ["Ca", 0.2542, 0.0031, 0.062], ["Ca", 0.6139, 0.0694, 0.1873], ["O", 0.3581, 0.1964, 0.4283], ["Ca", 0.687, 0.7507, 0.6337], ["O", 0.7438, 0.7966, 0.4581], ["Ca", 0.1906, 0.7416, 0.1161], ["O", 0.6605, 0.0461, 0.4865], ["O", 0.7693, 0.9218, 0.6875], ["O", 0.4994, 0.7091, 0.8223], ["O", 0.4605, 0.9922, 0.3901], ["Ca", 0.9239, 0.6104, 0.6565], ["O", 0.3043, 0.8184, 0.7094], ["O", 0.4378, 0.0608, 0.1104], ["Ca", 0.3691, 0.5715, 0.908], ["O", 0.3043, 0.5542, 0.7363], ["O", 0.4985, 0.8706, 0.9931], ["O", 0.3179, 0.8329, 0.2145], ["O", 0.2719, 0.741, 0.9365], ["Hf", 0.6019, 0.8786, 0.407], ["O", 0.6714, 0.3996, 0.7111], ["O", 0.3515, 0.0016, 0.8799], ["Ca", 0.5434, 0.2711, 0.6999], ["O", 0.2024, 0.9884, 0.4655], ["O", 0.7745, 0.6834, 0.7873], ["Ca", 0.8612, 0.5302, 0.3678], ["O", 0.8158, 0.3921, 0.2132], ["O", 0.5887, 0.5904, 0.615], ["O", 0.3659, 0.3282, 0.6663], ["Ca", 0.8791, 0.2856, 0.0544], ["O", 0.3251, 0.3918, 0.2716], ["Hf", 0.4989, 0.049, 0.9547], ["Ca", 0.8973, 0.8431, 0.8043], ["O", 0.9127, 0.1834, 0.903]]}, "structure_after_r2scan": {"lattice_angstrom": [[11.8, -0.136, 0.069], [-0.136, 12.035, -0.046], [0.069, -0.046, 11.942]], "sites_fractional": [["O", 0.6763, 0.5082, 0.3936], ["O", 0.2233, 0.0569, 0.2466], ["Ca", 0.6501, 0.3525, 0.3029], ["O", 0.9442, 0.8448, 0.2801], ["O", 0.1686, 0.1022, 0.6823], ["Hf", 0.2221, 0.4123, 0.694], ["O", 0.0839, 0.9084, 0.0677], ["Hf", 0.3516, 0.6783, 0.335], ["O", 0.6961, 0.7048, 0.0746], ["Ca", 0.8123, 0.8404, 0.1464], ["O", 0.9632, 0.6639, 0.4729], ["Ca", 0.323, 0.1632, 0.7705], ["O", 0.5107, 0.4692, 0.948], ["Hf", 0.6654, 0.4601, 0.5513], ["O", 0.9927, 0.1811, 0.4235], ["Hf", 0.052, 0.1639, 0.7942], ["O", 0.0839, 0.5185, 0.6675], ["Hf", 0.3045, 0.9424, 0.3401], ["Ca", 0.4167, 0.6674, 0.6185], ["O", 0.5735, 0.3138, 0.5027], ["O", 0.4862, 0.2066, 0.8705], ["O", 0.0498, 0.3431, 0.1139], ["Hf", 0.3886, 0.8317, 0.8628], ["Ca", 0.1943, 0.3085, 0.0024], ["Ca", 0.3722, 0.1992, 0.2296], ["Ca", 0.769, 0.0676, 0.8675], ["O", 0.5482, 0.865, 0.5823], ["O", 0.9673, 0.9483, 0.5034], ["Hf", 0.911, 0.8123, 0.4343], ["O", 0.2628, 0.4909, 0.0514], ["Ca", 0.135, 0.5691, 0.4633], ["Ca", 0.1823, 0.1693, 0.4999], ["Hf", 0.4028, 0.4526, 0.1388], ["Ca", 0.6595, 0.7991, 0.9137], ["Ca", 0.5285, 0.7763, 0.1577], ["O", 0.1309, 0.1236, 0.9606], ["O", 0.3401, 0.5735, 0.4648], ["O", 0.3894, 0.2946, 0.0604], ["O", 0.9562, 0.2281, 0.673], ["Ca", 0.1488, 0.4655, 0.2167], ["O", 0.6629, 0.9075, 0.2463], ["O", 0.7249, 0.3774, 0.9568], ["Ca", 0.3678, 0.3842, 0.4652], ["Ca", 0.9951, 0.353, 0.5346], ["O", 0.4316, 0.6119, 0.1883], ["O", 0.1914, 0.6378, 0.2804], ["O", 0.7111, 0.154, 0.7029], ["Ca", 0.9648, 0.2857, 0.2711], ["Ca", 0.7059, 0.5165, 0.0955], ["O", 0.8356, 0.4609, 0.5565], ["Ca", 0.0314, 0.0252, 0.303], ["O", 0.4758, 0.0948, 0.6247], ["O", 0.563, 0.1886, 0.299], ["Ca", 0.1031, 0.9284, 0.6349], ["O", 0.8372, 0.9277, 0.9774], ["O", 0.646, 0.1485, 0.0092], ["O", 0.3082, 0.8015, 0.4427], ["O", 0.187, 0.3664, 0.5353], ["Ca", 0.6282, 0.5517, 0.8108], ["Ca", 0.1708, 0.6836, 0.7661], ["O", 0.9936, 0.0052, 0.8179], ["Hf", 0.991, 0.0259, 0.007], ["O", 0.9348, 0.1045, 0.1465], ["O", 0.5683, 0.3928, 0.146], ["Hf", 0.5175, 0.1508, 0.4547], ["O", 0.5121, 0.7576, 0.3509], ["Ca", 0.8646, 0.0963, 0.5554], ["Ca", 0.3678, 0.9337, 0.5792], ["O", 0.0265, 0.4409, 0.3655], ["Hf", 0.6289, 0.0086, 0.6586], ["Hf", 0.5606, 0.314, 0.9882], ["O", 0.0266, 0.7666, 0.7011], ["O", 0.5943, 0.9759, 0.8251], ["Ca", 0.8104, 0.3081, 0.7735], ["O", 0.1665, 0.3046, 0.8129], ["Ca", 0.2549, 0.005, 0.0625], ["Ca", 0.6251, 0.0716, 0.1798], ["O", 0.3616, 0.1977, 0.4261], ["Ca", 0.6877, 0.7526, 0.6321], ["O", 0.746, 0.7982, 0.4547], ["Ca", 0.1839, 0.7452, 0.1205], ["O", 0.6646, 0.0454, 0.4853], ["O", 0.7712, 0.925, 0.6874], ["O", 0.5001, 0.7103, 0.8255], ["O", 0.46, 0.9895, 0.3933], ["Ca", 0.9246, 0.6093, 0.6571], ["O", 0.3083, 0.8151, 0.7117], ["O", 0.4427, 0.0634, 0.1092], ["Ca", 0.3672, 0.5752, 0.9132], ["O", 0.305, 0.5532, 0.7397], ["O", 0.501, 0.8755, 0.9938], ["O", 0.3194, 0.8307, 0.213], ["O", 0.2708, 0.7426, 0.9394], ["Hf", 0.606, 0.8814, 0.4046], ["O", 0.6658, 0.4014, 0.7145], ["O", 0.3517, 0.0015, 0.8815], ["Ca", 0.5422, 0.2671, 0.6973], ["O", 0.2092, 0.9874, 0.4725], ["O", 0.7748, 0.6857, 0.7847], ["Ca", 0.8623, 0.5282, 0.3677], ["O", 0.8141, 0.3936, 0.2155], ["O", 0.5903, 0.5904, 0.6183], ["O", 0.3647, 0.3269, 0.6689], ["Ca", 0.8711, 0.2897, 0.0536], ["O", 0.3257, 0.3906, 0.2708], ["Hf", 0.5021, 0.0527, 0.9522], ["Ca", 0.8964, 0.8428, 0.8033], ["O", 0.9099, 0.1944, 0.9002]]}, "run_times": ["r²SCAN and HSE06 on the channel's crystal in our DFT code (4 atoms): 11 s on 16 vCPUs (Intel Xeon).", "melt, quench and vibrations of the glass with PET-MAD, 6 runs (108 atoms): 1,125 to 1,952 s each on 4 vCPUs (AMD EPYC, Intel Xeon).", "r²SCAN relaxation of the glass in our DFT code, 6 runs (108 atoms): 258 to 905 s each on 16 vCPUs (Intel Xeon).", "levels of the glass in our DFT code, once with HSE06 and twice with dielectric-dependent PBE0, 6 runs (108 atoms): 561 to 1,091 s each on 16 vCPUs (Intel Xeon).", "melt and quench of the insulator on the channel with PET-MAD, 10 runs (292 atoms): 621 to 1,936 s each on 16 vCPUs (AMD EPYC, Intel Xeon).", "r²SCAN relaxation of the stack in our DFT code, 10 runs (382 atoms): 521 to 1,952 s each on 16 vCPUs (Intel Xeon)."]}